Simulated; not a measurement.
{"formula": "ZnSe3O9", "space_group": "Cc", "property": "band gap", "method": {"name": "HSE06, without phonons or spin–orbit coupling, but for the values that name the coupling", "program": "dft", "known_error": "In our tests on crystals other than halides to which it gave 4 to 6 eV, HSE06 missed 14 measured band gaps by 0.4 eV on average, nearly always too narrow, and 28 edges of absorption by as much, either way."}, "notes": ["Coordinates of k are in the reciprocal axes of the conventional cell."], "caution": "The crystal's structure or ground state is in some doubt; see the notes after the results.", "values": {"band_gap_eV": 4.85, "gap_type": "indirect", "valence_top_at": "zone-boundary point k = (1, 0, −0.5)", "conduction_bottom_at": "Γ", "least_direct_gap_eV": 4.97, "least_direct_gap_at": "Γ", "band_gap_with_spin_orbit_eV": 4.84}, "structure": {"cell": {"a": 11.8, "b": 7.427, "c": 11.169, "beta": 125.86}, "sites": [["Zn", "4a", 0, 0.131, 0], ["Se", "4a", 0.1112, 0.1431, 0.8035], ["Se", "4a", 0.2026, 0.5134, 0.192], ["Se", "4a", 0.3049, 0.1736, 0.5891], ["O", "4a", -0.0058, 0.2165, 0.8272], ["O", "4a", 0.0272, -0.0055, 0.6709], ["O", "4a", 0.0686, 0.3637, 0.656], ["O", "4a", 0.1666, 0.3058, 0.1427], ["O", "4a", 0.1628, 0.0482, 0.5028], ["O", "4a", 0.2377, 0.4025, 0.569], ["O", "4a", 0.3356, 0.5486, 0.3611], ["O", "4a", 0.414, 0.1352, 0.7611], ["O", "4a", 0.3571, 0.1894, 0.4832]], "relaxed_in": "r²SCAN", "starting_structure": "a calculated one from the Alexandria database"}, "ground_state": {"method": "r²SCAN", "program": "dft", "energy_above_hull_meV_per_atom": 70, "band_gap_eV": 3.64, "magnetic_order": "none"}, "notes_on_the_results": {"notes": ["The gap with spin–orbit coupling is HSE06's, less the 0.01 eV that the coupling takes from the gap in r²SCAN on this structure.", "The remaining notes are on the crystal's structure and ground state.", "The crystal's relaxation moved far from the starting structure."]}, "run_times": {"this_property": ["HSE06 single point with band energies (26 atoms, 15 k-points, bands at 7 k-points): 35 s on 16 vCPUs (AMD EPYC).", "r²SCAN+SOC single point with band energies (26 atoms, 30 k-points, with a search for the band edges over many further k-points): 1.8 min on 16 vCPUs (AMD EPYC).", "Together these used 38 vCPU-minutes.", "Of these, the runs added for a study of the band edges with spin–orbit coupling (methods run: r²SCAN+SOC) used 29 vCPU-minutes.", "A calculation may also rest on runs that weren't added for it."]}}